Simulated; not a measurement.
{"series": "Ions by the loss of L from W(CO)2L (L neutral), in the gas", "what_changes": "the ligand L", "about": "These values are gathered from the members' own records, and the series may have further members that aren't given here. A pair of members is compared in the methods that have both. The methods disagree on it if two put it in opposite orders, each by more than any stated margin, and it's otherwise too close to tell if one is within that margin. Signs are counted likewise. A percentage is null where the mean size is within the margin. Agreement between methods doesn't show that they're right.", "quantities": [{"quantity": "the threshold at 0 K of dissociative ionisation, in eV", "methods_and_checks": ["A threshold is the least energy that an electron has to bring for the parts at rest, with no barrier or resonance calculated, and a negative one means that the step gives out energy. Single points in PySCF, in a triple-zeta basis with diffuse functions (quadruple zeta for CCSD(T)), on ωB97X-D3(BJ) structures, with a shared spin–orbit shift and, unless the value is vertical, zero-point energy. A member may never have been made. Each ion has the lowest form that any start reached. Other isomers weren't searched for, and may lie lower. The check that follows covers only the members that are marked as within it. On 16 measured thresholds of dissociative ionisation (of halomethanes, three hydrides and three carbonyls), ωB97M-V is off by a mean of 0.25 eV (2.1%), which passes the limit of 3% that was set beforehand, as do its trends."], "members": [{"member": "e⁻ + W(C6H6)(CO)2 → W(CO)2⁺ + C6H6 + 2 e⁻ (L = C6H6, benzene)", "note": "The sextet of W(CO)2⁺ lies too close to its quartet to be sure of its spin.", "ωB97M-V": 10.64, "PBE0-D3(BJ)": 10.86, "r²SCAN-D4": 10.91, "B2GP-PLYP-D3(BJ)": 11.33}, {"member": "e⁻ + W(CO)3 → W(CO)2⁺ + CO + 2 e⁻ (L = CO, carbonyl)", "note": "ωB97M-V is 0.42 eV from CCSD(T) for this value, so the main value is unsure. CCSD(T) is unsure, since its triples move it by 0.70 eV for this value. Its own record has more doubts.", "ωB97M-V": 9.69, "PBE0-D3(BJ)": 10.34, "r²SCAN-D4": 10.56, "B2GP-PLYP-D3(BJ)": 10.51, "CCSD(T)": 10.11}, {"member": "e⁻ + W(CO)2(NO) → W(CO)2⁺ + NO + 2 e⁻ (L = NO, nitrosyl)", "note": "ωB97M-V is 0.59 eV from CCSD(T) for this value, so the main value is unsure. CCSD(T) is unsure, since its triples move it by 0.92 eV for this value. Its own record has more doubts.", "ωB97M-V": 10.05, "PBE0-D3(BJ)": 10.72, "r²SCAN-D4": 11.16, "B2GP-PLYP-D3(BJ)": 10.96, "CCSD(T)": 10.64}, {"member": "e⁻ + W(CO)2(N2) → W(CO)2⁺ + N2 + 2 e⁻ (L = N2, dinitrogen)", "note": "ωB97M-V is 0.40 eV from CCSD(T) for this value, so the main value is unsure. CCSD(T) is unsure, since its triples move it by 0.70 eV for this value. Its own record has more doubts.", "ωB97M-V": 8.27, "PBE0-D3(BJ)": 8.88, "r²SCAN-D4": 9.14, "B2GP-PLYP-D3(BJ)": 9.08, "CCSD(T)": 8.67}, {"member": "e⁻ + W(CO)2(PH3) → W(CO)2⁺ + PH3 + 2 e⁻ (L = PH3, phosphine)", "note": "ωB97M-V is 0.48 eV from CCSD(T) for this value, so the main value is unsure. CCSD(T) is unsure, since its triples move it by 0.65 eV for this value. Its own record has more doubts.", "ωB97M-V": 8.94, "PBE0-D3(BJ)": 9.45, "r²SCAN-D4": 9.53, "B2GP-PLYP-D3(BJ)": 9.8, "CCSD(T)": 9.42}, {"member": "e⁻ + W(CO)2(NH3) → W(CO)2⁺ + NH3 + 2 e⁻ (L = NH3, ammine)", "note": "The sextet of W(CO)2⁺ lies too close to its quartet to be sure of its spin.", "ωB97M-V": 8.58, "PBE0-D3(BJ)": 8.86, "r²SCAN-D4": 8.96, "B2GP-PLYP-D3(BJ)": 9.03, "CCSD(T)": 8.83}], "agreement": {"margin": 0.05, "all methods": {"on_each_member's_sign": {"agree": 6, "disagree": 0}, "on_each_pair's_order": {"agree": 13, "disagree": 2}}, "PBE0-D3(BJ) against ωB97M-V": {"on_each_member's_sign": {"agree": 6, "disagree": 0}, "on_each_pair's_order": {"agree": 14, "disagree": 0, "too_close_to_tell": 1}, "mean_difference": 0.49, "mean_absolute_difference_as_percent_of_the_mean_size": 5.2, "mean_absolute_difference_in_changes_between_members_as_percent_of_their_mean_size": 20.3}, "r²SCAN-D4 against ωB97M-V": {"on_each_member's_sign": {"agree": 6, "disagree": 0}, "on_each_pair's_order": {"agree": 13, "disagree": 2}, "mean_difference": 0.682, "mean_absolute_difference_as_percent_of_the_mean_size": 7.3, "mean_absolute_difference_in_changes_between_members_as_percent_of_their_mean_size": 35.0}, "B2GP-PLYP-D3(BJ) against ωB97M-V": {"on_each_member's_sign": {"agree": 6, "disagree": 0}, "on_each_pair's_order": {"agree": 14, "disagree": 0, "too_close_to_tell": 1}, "mean_difference": 0.757, "mean_absolute_difference_as_percent_of_the_mean_size": 8.1, "mean_absolute_difference_in_changes_between_members_as_percent_of_their_mean_size": 16.6}, "CCSD(T) against ωB97M-V": {"on_each_member's_sign": {"agree": 5, "disagree": 0}, "on_each_pair's_order": {"agree": 10, "disagree": 0}, "mean_difference": 0.428, "mean_absolute_difference_as_percent_of_the_mean_size": 4.7, "mean_absolute_difference_in_changes_between_members_as_percent_of_their_mean_size": 16.3}}}, {"quantity": "the threshold at 0 K of dissociative attachment, with the electron on what remains, in eV", "methods_and_checks": ["A threshold is the least energy that an electron has to bring for the parts at rest, with no barrier or resonance calculated, and a negative one means that the step gives out energy. Single points in PySCF, in a triple-zeta basis with diffuse functions (quadruple zeta for CCSD(T)), on ωB97X-D3(BJ) structures, with a shared spin–orbit shift and, unless the value is vertical, zero-point energy. A member may never have been made. Each ion has the lowest form that any start reached. Other isomers weren't searched for, and may lie lower. Thresholds of attachment aren't checked against measurements."], "members": [{"member": "e⁻ + W(C6H6)(CO)2 → W(CO)2⁻ + C6H6 (L = C6H6, benzene)", "note": "In ωB97M-V, W(CO)2⁻ is a mixture of spins (⟨S²⟩ is 1.28, against 0.75 for a pure doublet), and no energy is corrected for that.", "ωB97M-V": 1.99, "PBE0-D3(BJ)": 1.9, "r²SCAN-D4": 1.75, "B2GP-PLYP-D3(BJ)": 2.22}, {"member": "e⁻ + W(CO)3 → W(CO)2⁻ + CO (L = CO, carbonyl)", "note": "In ωB97M-V, W(CO)2⁻ is a mixture of spins (⟨S²⟩ is 1.28, against 0.75 for a pure doublet), and no energy is corrected for that.", "ωB97M-V": 1.03, "PBE0-D3(BJ)": 1.38, "r²SCAN-D4": 1.4, "B2GP-PLYP-D3(BJ)": 1.4, "CCSD(T)": 0.98}, {"member": "e⁻ + W(CO)2(NO) → W(CO)2⁻ + NO (L = NO, nitrosyl)", "note": "In the reference determinant of B2GP-PLYP-D3(BJ), W(CO)2(NO) is a mixture of spins (⟨S²⟩ is 0.92, against 0.75 for a pure doublet), which makes B2GP-PLYP-D3(BJ) less sure. In ωB97M-V, W(CO)2⁻ is a mixture of spins (⟨S²⟩ is 1.28, against 0.75 for a pure doublet), and no energy is corrected for that.", "ωB97M-V": 1.39, "PBE0-D3(BJ)": 1.75, "r²SCAN-D4": 2.01, "B2GP-PLYP-D3(BJ)": 1.85, "CCSD(T)": 1.5}, {"member": "e⁻ + W(CO)2(N2) → W(CO)2⁻ + N2 (L = N2, dinitrogen)", "note": "In ωB97M-V, W(CO)2⁻ is a mixture of spins (⟨S²⟩ is 1.28, against 0.75 for a pure doublet), and no energy is corrected for that.", "ωB97M-V": -0.38, "PBE0-D3(BJ)": -0.09, "r²SCAN-D4": -0.02, "B2GP-PLYP-D3(BJ)": -0.03, "CCSD(T)": -0.46}, {"member": "e⁻ + W(CO)2(PH3) → W(CO)2⁻ + PH3 (L = PH3, phosphine)", "note": "In ωB97M-V, W(CO)2⁻ is a mixture of spins (⟨S²⟩ is 1.28, against 0.75 for a pure doublet), and no energy is corrected for that.", "ωB97M-V": 0.29, "PBE0-D3(BJ)": 0.48, "r²SCAN-D4": 0.38, "B2GP-PLYP-D3(BJ)": 0.68, "CCSD(T)": 0.29}, {"member": "e⁻ + W(CO)2(NH3) → W(CO)2⁻ + NH3 (L = NH3, ammine)", "note": "In ωB97M-V, W(CO)2⁻ is a mixture of spins (⟨S²⟩ is 1.28, against 0.75 for a pure doublet), and no energy is corrected for that.", "ωB97M-V": -0.07, "PBE0-D3(BJ)": -0.11, "r²SCAN-D4": -0.2, "B2GP-PLYP-D3(BJ)": -0.08, "CCSD(T)": -0.3}], "agreement": {"margin": 0.05, "all methods": {"on_each_member's_sign": {"agree": 5, "disagree": 0, "too_close_to_tell": 1}, "on_each_pair's_order": {"agree": 13, "disagree": 2}}, "PBE0-D3(BJ) against ωB97M-V": {"on_each_member's_sign": {"agree": 6, "disagree": 0}, "on_each_pair's_order": {"agree": 14, "disagree": 0, "too_close_to_tell": 1}, "mean_difference": 0.177, "mean_absolute_difference_as_percent_of_the_mean_size": 25.6, "mean_absolute_difference_in_changes_between_members_as_percent_of_their_mean_size": 20.7}, "r²SCAN-D4 against ωB97M-V": {"on_each_member's_sign": {"agree": 5, "disagree": 0, "too_close_to_tell": 1}, "on_each_pair's_order": {"agree": 13, "disagree": 2}, "mean_difference": 0.178, "mean_absolute_difference_as_percent_of_the_mean_size": 35.1, "mean_absolute_difference_in_changes_between_members_as_percent_of_their_mean_size": 35.8}, "B2GP-PLYP-D3(BJ) against ωB97M-V": {"on_each_member's_sign": {"agree": 5, "disagree": 0, "too_close_to_tell": 1}, "on_each_pair's_order": {"agree": 14, "disagree": 0, "too_close_to_tell": 1}, "mean_difference": 0.298, "mean_absolute_difference_as_percent_of_the_mean_size": 35.1, "mean_absolute_difference_in_changes_between_members_as_percent_of_their_mean_size": 16.8}, "CCSD(T) against ωB97M-V": {"on_each_member's_sign": {"agree": 5, "disagree": 0}, "on_each_pair's_order": {"agree": 10, "disagree": 0}, "mean_difference": -0.05, "mean_absolute_difference_as_percent_of_the_mean_size": 14.9, "mean_absolute_difference_in_changes_between_members_as_percent_of_their_mean_size": 16.4}}}]}